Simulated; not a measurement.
{"film": "amorphous In–Ga–Zn oxide (In:Ga:Zn = 1:1:4)", "defect": "an oxygen vacancy", "method": "Plane-wave PAW DFT in VASP 6.6.1, with the potentials In_d, Ga_d_GW, Zn, O and H, at 450 eV, in a periodic amorphous cell of about 72 metal atoms, made self-consistent at the one k-point (¼, ¼, ¼). Each run begins with a rough one in PBEsol, which in a charged cell gives a BRMIX warning, as it starts from neutral atoms. Every run is a single point at a structure that r²SCAN relaxed in our DFT code, in a cell that a learned potential had quenched. A defect's structure is a minimum from a search about one site. It needn't be the lowest there, nor its charge the stable one. The cell has one defect for about 100 O, and a uniform background cancels any charge. Its O are matched to the perfect film's by the least movement, which also names any vacant site, and a distance from the defect is from the nearest of that site and its H. r²SCAN and LAK are meta-GGAs, and HSE06 is a screened hybrid. A quadrupole coupling, as NMR sees it, is C_Q = eQV_zz/h, where V_zz is the largest principal value in size of the electric field gradient at the nucleus, with the atoms at rest and no spin. η is that tensor's asymmetry, from 0 to 1, and near 1 the sign of C_Q means little. Q is 2.85783 for ²H, −25.58 for ¹⁷O, 772 for ¹¹⁵In, 107 for ⁷¹Ga and 122 for ⁶⁷Zn, in mb (Pyykkö, Mol. Phys. 116, 1328, 2018), the last good to 8%. The cores are frozen, so their polarisation is left out. The atoms described are any H, any hydroxyl's O, the nearest metal to any H on metal and, where electrons are trapped, the nearby metal or pair of metals whose spheres gain most s electrons in r²SCAN. Beside an H, those must also match the metals that hold the electrons in our DFT code. If that leaves no O or no metal, the most changed one is added, which is that within 4 Å whose 1s level the defect moves most, up or down. In, Ga and Zn count as bonded to O within 2.65, 2.35 and 2.5 Å, and to H within 2.45, 2.2 and 2.25, and H to O within 1.3.", "film's_making": "The film is modelled by 6 cubic, periodic and stoichiometric cells of 156 atoms, with no surface and no hydrogen of their own. A learned potential cooled each from a melt, at 10 K/ps from 1,900 to 700 K, at no pressure. 2 more of this film's cells were dropped for beginning to crystallise. r²SCAN relaxed the cells to zero pressure, though a cube keeps a shear stress of about 1 GPa, and aged them: it put a vacancy (neutral, and +2) or a proton at each O, or a hydride beside each metal atom, relaxed, undid that and relaxed again, and kept any form that was over 0.04 eV lower with no O–O or metal–metal bond. A wider search can still find lower ones. A sputtered or ALD film isn't made so, and its structure may differ.", "known_errors": "Against PySCF's r²SCAN with all electrons in 11 small molecules, the gradients at In, Ga and Zn were on average 10 to 12% too small with the usual potentials, and 2 to 4% with semicore ones, which free the next s and p shells. With either they were about 4% too small at O, and 3% too large at H. In four cells of amorphous InGaZnO₄, semicore potentials raised In's by 10%, Ga's by 9% and Zn's by 4%. No value here is corrected for that. In five defects' cells with the usual potentials, a cutoff of 600 eV or four k-points moved an element's in r²SCAN by under 1% on average. No larger cell was tried, and no second code has repeated a film.", "lab_check": "Against seven measured couplings of Zn, Ga and O in crystalline oxides and hydroxides, r²SCAN's median miss was 20%, which misses our bar of 15%, LAK's 20% and HSE06's 18%. r²SCAN's were 20 to 26% too small at three Ga, 43% at the one Zn, and up to 17% too large at three O. With semicore potentials, which we tried afterwards, its median miss was 18%. We found none at In or H, or in a film.", "series": "Quadrupole couplings: oxygen vacancies in amorphous In–Ga–Zn oxide (In:Ga:Zn = 1:1:4)", "cell": {"name": "cell 1, site 83", "atoms_with_no_defect": "In12 Ga12 Zn48 O84", "side_Å": 12.49, "film's_density_g/cm³": 5.7}, "charge": "+2", "metals_about_the_vacant_site_in_the_perfect_film": "GaZn3", "atoms_within_4_Å_of_the_defect_or_described_below,_by_their_numbers_in_this_cell,_xyz_in_Å": "the vacant site: 0.00 0.00 0.00; O 111: 1.10 1.65 0.39; Zn 68: -0.27 -0.93 2.02; Zn 43: -1.82 1.47 0.50; O 152: -1.57 -1.65 0.81; Ga 21: 2.32 0.58 -0.40; Zn 65: -1.52 -1.68 -1.20; O 98: -1.09 0.96 2.15; O 83: 1.90 -0.28 -1.99; O 129: -0.77 -0.50 -2.79; O 77: -2.21 1.52 -1.42; Ga 23: -0.82 1.35 -2.65; Zn 42: 0.96 1.68 2.44; O 94: 3.07 -0.48 0.88; Zn 40: 0.93 -1.73 -2.73; Zn 35: 0.91 3.41 -0.33; O 104: 1.15 -2.54 2.25; O 151: 0.79 -0.22 3.55; O 99: -0.38 -3.05 -1.98; O 82: -1.30 3.39 0.49; O 117: -0.10 3.05 -2.20; Zn 56: -3.33 -0.90 1.54; O 119: -3.76 0.81 0.69", "nuclei": [{"nucleus": "¹⁷O of atom 152", "is": "the most changed O within 4 Å", "neighbours_(and_how_many_O_each_metal_has)": "Zn at 1.92 Å (4 O), Zn at 2.00 Å (4 O), Zn at 2.01 Å (4 O), Zn at 2.05 Å (4 O)", "from_the_defect_Å": 2.42, "in_the_perfect_film": "Zn at 1.93 Å (4 O), Zn at 1.94 Å (4 O), Zn at 1.97 Å (4 O), Zn at 2.08 Å (5 O)", "moved_from_there_Å": 0.25, "in_the_perfect_film_in_r²SCAN": {"C_Q_MHz": -0.96, "η": 0.68}, "C_Q_MHz": {"r²SCAN": -1.44, "LAK": -1.38, "HSE06": -1.47}, "η": {"r²SCAN": 0.51, "LAK": 0.62, "HSE06": 0.43}}, {"nucleus": "⁶⁷Zn of atom 68", "is": "the most changed metal within 4 Å", "neighbours": "O at 1.92, 1.99, 2.06 and 2.16 Å; nearest metal Ga at 2.88 Å", "from_the_defect_Å": 2.24, "in_the_perfect_film": "O at 1.93, 1.99, 2.01 and 2.02 Å; nearest metal Ga at 2.80 Å", "moved_from_there_Å": 0.48, "in_the_perfect_film_in_r²SCAN": {"C_Q_MHz": 21.4, "η": 0.84}, "C_Q_MHz": {"r²SCAN": 49.9, "LAK": 50.9, "HSE06": 50.1}, "η": {"r²SCAN": 0.44, "LAK": 0.43, "HSE06": 0.48}}], "other_atoms_within_4_Å": {"columns": "the atom (and its neighbours), its distance from the defect in Å, C_Q in MHz in the perfect film in r²SCAN, the same here in r²SCAN, LAK and HSE06, and η here in r²SCAN", "rows": ["O 111 (GaZn2) 2.03 3.85 4.25 4.00 4.43 0.56", "Zn 43 (4 O, was 5 O) 2.39 -20.5 34.2 34.8 34.9 0.73", "Ga 21 (4 O) 2.42 -8.0 24.1 24.1 25.0 0.36", "Zn 65 (4 O, was 5 O) 2.56 13.5 27.4 27.9 27.8 0.53", "O 98 (Zn4, was GaZn3) 2.60 1.69 -1.90 -1.87 -1.95 0.95", "O 83 (Ga2Zn) 2.77 5.58 4.98 4.66 5.18 0.50", "O 129 (Ga2Zn2) 2.94 3.55 3.36 3.22 3.49 0.42", "O 77 (InGaZn2) 3.03 -1.83 -1.16 -1.04 -1.28 0.32", "Ga 23 (4 O) 3.08 32.8 31.6 31.5 32.7 0.14", "Zn 42 (5 O) 3.11 27.1 -6.5 -6.7 -6.5 0.56", "O 94 (Ga2Zn) 3.23 4.35 4.03 3.78 4.17 0.38", "Zn 40 (4 O) 3.37 27.0 31.0 31.7 31.6 0.37", "Zn 35 (5 O, was 4 O) 3.55 -24.7 -37.8 -38.4 -39.5 0.74", "O 104 (Ga2Zn2, was Ga2Zn) 3.58 4.25 4.01 3.77 4.09 0.63", "O 151 (GaZn3) 3.64 -1.35 1.67 1.54 1.77 0.61", "O 99 (Zn4) 3.66 -2.54 2.99 2.91 3.02 0.38", "O 82 (InGaZn2) 3.67 2.56 -4.15 -3.95 -4.36 0.52", "O 117 (InGaZn2) 3.76 -2.15 -2.26 -2.27 -2.27 0.87", "Zn 56 (4 O) 3.78 -5.1 -5.8 -5.8 -5.8 0.86", "O 119 (InZn3) 3.90 -3.16 -3.30 -3.12 -3.49 0.04"]}, "run_times": ["r²SCAN ground state, with core levels and field gradients, in VASP, 2 runs (155 to 156 atoms): 589 to 739 s each on 16 vCPUs (AMD EPYC).", "LAK ground state, with core levels and field gradients, in VASP (155 atoms): 873 s on 16 vCPUs (AMD EPYC).", "HSE06 ground state, with core levels and field gradients, in VASP (155 atoms): 3,702 s on 16 vCPUs (AMD EPYC)."]}